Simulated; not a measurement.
{"formula": "LiBa2Ge3", "space_group": "Fddd", "property": "effective masses", "method": {"name": "r²SCAN without spin–orbit coupling or phonons, as the bare bands' conductivity masses, averaged over each edge's carriers at 300 K", "program": "The DFT code and BoltzTraP2 26.3.1", "known_error": "In our tests against HSE06 with spin–orbit coupling, r²SCAN's mean masses were 8% off for the electrons of 12 semiconductors and 13% off for the holes of nine, which were mostly too light."}, "notes": ["A carrier's mass is the harmonic mean over directions.", "The distance to the next band is the least at one k-point, among the states within 0.1 eV of the edge.", "Coordinates of k are in the reciprocal axes of the conventional cell."], "caution": "The crystal's structure or ground state is in some doubt; see the notes after the results.", "structure": {"origin_choice": 2, "cell": {"a": 8.888, "b": 15.449, "c": 19.618}, "sites": [["Li", "16f", 0.125, 0.2928, 0.125], ["Ba", "16g", 0.125, 0.125, 0.0008], ["Ba", "16g", 0.125, 0.125, 0.5023], ["Ge", "16f", 0.125, 0.4622, 0.125], ["Ge", "32h", 0.119, 0.2938, 0.8791]], "relaxed_in": "r²SCAN", "starting_structure": "a calculated one from the Materials Project"}, "values": {"electron_mass_mₑ": 1.7, "electron_masses_by_direction_mₑ": {"along b": 1.1, "along a": 2.0, "along c": 2.9}, "electron_density_of_states_mass_mₑ": 3.4, "effective_density_of_conduction_states_at_300_K_per_cm3": 1.6e+20, "conduction_bottom_at": "near k = (0.23, 0, 0)", "distance_to_the_next_conduction_band_eV": 0.0, "hole_mass_mₑ": 1.3, "hole_masses_by_direction_mₑ": {"along b": 0.89, "along c": 1.2, "along a": 3.1}, "hole_density_of_states_mass_mₑ": 1.9, "effective_density_of_valence_states_at_300_K_per_cm3": 6.8e+19, "valence_top_at": "near k = (0, 0, 0.33)", "distance_to_the_next_valence_band_eV": 0.36}, "ground_state": {"method": "r²SCAN", "program": "dft", "energy_above_hull_meV_per_atom": 0, "magnetic_order": "none"}, "notes_on_the_results": {"notes": ["The remaining notes are on the crystal's structure and ground state.", "In r²SCAN, a gap as narrow as this crystal's is often half the real one, or less."]}, "run_times": {"this_property": ["r²SCAN single point with band energies, 6 runs (24 atoms, 32 k-points): from 19 s (bands at 24 k-points) to 85 s (bands at 320 k-points) on 16 vCPUs (AMD EPYC), summing to 5.8 min.", "r²SCAN single point with band energies (24 atoms, 32 k-points, bands at 1 k-point): 22 s on 4 vCPUs (AMD EPYC).", "BoltzTraP2, band interpolation and Boltzmann transport (24 atoms, 10 bands, 641 irreducible k-points): 10 s on 4 vCPUs (Intel Xeon).", "Together these used 95 vCPU-minutes."]}}